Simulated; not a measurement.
{"title": "Electromigration barriers: the Ni vacancy on Ni2Al3(11-20)", "crystal": {"formula": "Ni2Al3", "structure": "D513", "space group": "P-3m1 (164)", "r²SCAN conventional cell's edges in Å, and its angles": [4.006, 4.006, 4.866, 90.0, 90.0, 120.0]}, "face": "An ideal cut, bare and relaxed, with no search for a reconstruction or segregation. It has Al and Ni outermost.", "method": "Plane-wave PAW DFT, in a periodic slab of 100 atoms, 8.0 Å thick, with its lowest layers held, about 15 Å of vacuum and a dipole correction, at the perfect crystal's lattice at 0 K, with no spin–orbit coupling or zero-point energy. The learned potential PET-MAD proposed the starting structures, and gives none of the values. Structures and vibrations are r²SCAN's, without spin, with 0.25 eV of Gaussian smearing and k-points about 0.23 Å⁻¹ apart. Energies are single points on an interpolated mesh that is twice as fine, extrapolated from 0.15 eV of smearing to none, each with a search for lower electronic and magnetic states at 0.26 Å⁻¹. PBEsol and RPBE take those structures, scaled to their own volumes of the crystal. The smooth cutoff's middle is 480 eV in r²SCAN and 360 eV in the others.", "lab_check": "This method missed its lab check. The main method differed from 11 measured barriers of a metal's own adatom, on faces of Al, Cu, Ir, Rh and W, by 22% on average (9 too high), and gave no value for 1 more. Our limit for passing is 20%. Vacancies, formation energies and compounds' faces are unchecked.", "our_tests": "In r²SCAN, on pure metals, larger slabs moved 47 defects' easiest barriers on average by 5% of their mean size (0.29 eV at most, and 8 by over 10%), their formation energies by 10% (0.22 eV, and 22), and 39 activation energies by 4% (0.28 eV, and 7). Denser k-points moved barriers and activation energies by under 1% on average, and δD's prefactor by up to twofold. Compounds' faces weren't tested so. A search can miss a lower form or route. ", "about": "As this defect travels it carries 1 Ni atom the other way. A migration barrier is the highest saddle of the lowest route found on which the defect advances without end, over the lowest form that has the same atoms, which needn't lie on that route. How much it carries depends on its number too, so the activation energy adds its formation energy, with atoms taken from or given to the bulk. That is an effective energy at 300 °C, with the chemical potentials that the bulk's single defects set at the exact composition. δD is its number per area in equilibrium, with its vibrations' entropy, times its diffusion coefficient and an atom's volume, on a terrace with no steps or thermal expansion. Neither δD nor the activation energy is given where it forms for under 0.15 eV in this slab, since a face with so cheap a defect wouldn't stay as it was cut. Rates are from classical harmonic transition-state theory, with the forms in equilibrium with each other, and are poor for barriers under about 0.15 eV. All methods use r²SCAN's vibrations of all the free atoms, in which any mode under 0.9 THz counts as that, but for a saddle's unstable one. Diffusion is that of a walk on the listed hops. A hop with no prefactor of its own takes that of r²SCAN's limiting one, and a form with no vibrations of its own takes the entropy of r²SCAN's lowest. The walk's count of parallel paths can be threefold off. The temperatures stand for a working chip, an accelerated test and the hottest step in making its wiring, at zero pressure. The current's force isn't calculated here. Lengths are in Å, volumes in Å³, charges in e and moments in μB. Directions have three indices. Bader charges are rough, and are left out where the program found their basins unstable.", "search": {"about": "The potential tried hops of near atoms of either element into an empty site, and of two in a chain where one alone fell back. The defect had to stay within about 5 Å across, with at most three further misplaced atoms or empty sites, and no deeper than 1.6 Å. That width left out its displaced neighbours. A second search, from another seed, went on from the first. It sought no saddle over 7 eV. r²SCAN screened the likely hops by single points, and refined the lowest routes by climbing-image elastic bands.", "on the potential": {"forms": 17, "elastic bands": 99}, "in r²SCAN": {"single points": 24, "relaxations": 5, "elastic bands": 6}}, "supercell": [[9.7328, -6.9386, 0.0], [9.7328, 6.9386, 0.0], [0.0, 0.0, 23.0]], "top layers of the clean face, in r²SCAN": {"Al": {"mean Bader charge": 1.4}, "Ni": {"mean Bader charge": -2.39}}, "forms, with energies over each method's lowest": [{"form": 1, "energy, eV": {"r²SCAN": 0.0, "PBEsol": 0.0, "RPBE": 0.0}, "in r²SCAN": {"parts": [{"part": "Ni vacancy", "site's depth under the top": 0.1, "neighbours": {"Al": "1 at 2.29, 1 at 2.39, 1 at 2.52, 1 at 2.56, 1 at 2.62, 1 at 2.64", "Ni": "1 at 2.66, 1 at 2.72"}, "neighbours in the perfect cell": {"Al": "1 at 2.36, 1 at 2.41, 1 at 2.43, 2 at 2.46, 1 at 2.48", "Ni": "1 at 2.66, 1 at 2.68"}, "neighbours' mean Bader charges": {"Al": 1.36, "Ni": -2.79}}], "structure": {"elements, in order": "Al24Ni16Al36Ni23", "positions": [[12.8878, -4.6257, 6.5], [11.4443, -2.3129, 6.5], [0.0, 0.0, 6.5], [12.8878, -1.1564, 8.503], [1.7115, 1.1564, 8.503], [9.7328, -3.4693, 8.503], [8.0214, 2.3129, 6.5], [6.5779, 4.6257, 6.5], [4.8664, 0.0, 6.5], [17.7542, -1.1564, 8.503], [6.5779, 1.1564, 8.503], [4.8664, 3.4693, 8.503], [12.8878, 2.3129, 6.5], [11.4443, 4.6257, 6.5], [9.7328, 0.0, 6.5], [3.155, -1.1564, 8.503], [11.4443, 1.1564, 8.503], [9.7328, 3.4693, 8.503], [8.0214, -4.6257, 6.5], [6.5779, -2.3129, 6.5], [14.5993, 0.0, 6.5], [8.0214, -1.1564, 8.503], [16.3107, 1.1564, 8.503], [4.8664, -3.4693, 8.503], [10.4439, -4.6257, 6.5], [13.8881, -2.3129, 6.5], [10.4439, -1.1564, 8.503], [4.1553, 1.1564, 8.503], [5.5775, 2.3129, 6.5], [9.0217, 4.6257, 6.5], [15.3104, -1.1564, 8.503], [9.0217, 1.1564, 8.503], [10.4439, 2.3129, 6.5], [4.1553, -2.3129, 6.5], [10.4439, 5.7822, 8.503], [13.8881, 1.1564, 8.503], [15.3104, 2.3129, 6.5], [9.0217, -2.3129, 6.5], [5.5775, -1.1564, 8.503], [9.0217, -5.7822, 8.503], [12.8866, -4.618, 10.4929], [11.4426, -2.3149, 10.506], [-0.0016, -0.0022, 10.4939], [12.9005, -1.1411, 12.4838], [1.7047, 1.1217, 12.4741], [9.7355, -3.4895, 12.5503], [12.9774, -4.4944, 14.3954], [11.4802, -2.213, 14.479], [-0.3574, -0.0876, 14.5304], [8.0167, 2.3036, 10.5071], [6.5742, 4.6207, 10.4761], [4.8543, -0.0006, 10.5038], [17.7345, -1.2102, 12.4723], [6.5677, 1.1558, 12.5326], [4.92, 3.4881, 12.4611], [8.0154, 2.3331, 14.4877], [6.5883, 4.602, 14.5095], [4.8744, 0.011, 14.5546], [12.8847, 2.3153, 10.5072], [11.4457, 4.6396, 10.513], [9.7383, -0.0045, 10.4964], [3.1549, -1.1747, 12.5468], [11.4462, 1.1573, 12.541], [9.7503, 3.4713, 12.4753], [12.8719, 2.3694, 14.4916], [11.4362, 4.6196, 14.5107], [9.7599, 0.0419, 14.5552], [8.0206, -4.6211, 10.5123], [6.5818, -2.3059, 10.5022], [14.605, 0.0052, 10.4912], [8.0185, -1.1526, 12.5157], [16.3066, 1.1468, 12.531], [4.8833, -3.4648, 12.4885], [8.0268, -4.5656, 14.4229], [6.5862, -2.3529, 14.5151], [14.5657, 0.016, 14.5309], [10.4467, -4.6216, 10.528], [13.8818, -2.306, 10.4821], [10.4559, -1.1518, 12.4885], [4.1222, 1.1543, 12.5029], [13.9068, -2.3018, 14.4143], [5.5781, 2.306, 10.4935], [9.0149, 4.6238, 10.4884], [15.318, -1.135, 12.4782], [9.0159, 1.1335, 12.482], [5.5952, 2.3423, 14.4248], [9.0216, 4.5578, 14.4326], [10.4484, 2.3105, 10.4984], [4.1514, -2.3111, 10.5007], [10.4391, 5.823, 12.5133], [13.8856, 1.154, 12.4721], [10.4238, 2.3506, 14.4293], [4.1727, -2.3204, 14.443], [15.3208, 2.3137, 10.4954], [9.0206, -2.3154, 10.5071], [5.5822, -1.1354, 12.4936], [9.0255, -5.799, 12.5107], [15.2832, 2.3338, 14.4289], [9.0345, -2.2623, 14.416]]}}}, {"form": 2, "energy, eV": {"r²SCAN": 0.87, "PBEsol": 0.9, "RPBE": 0.72}, "in r²SCAN": {"parts": [{"part": "Al vacancy", "site's depth under the top": 0.0}, {"part": "Al on Ni's site", "site's depth under the top": 0.1}], "the parts' distances from each other, from an antisite's lattice site": [2.48]}}, {"form": 3, "energy, eV": {"r²SCAN": 0.95, "PBEsol": 0.99, "RPBE": 0.79}, "in r²SCAN": {"parts": [{"part": "Al vacancy", "site's depth under the top": 0.0}, {"part": "Al on Ni's site", "site's depth under the top": 0.1}], "the parts' distances from each other, from an antisite's lattice site": [2.46]}}, {"form": 4, "energy, eV": {"r²SCAN": 1.03, "PBEsol": 0.97, "RPBE": 0.85}, "in r²SCAN": {"parts": [{"part": "Ni vacancy", "site's depth under the top": 0.1}, {"part": "Al on Ni's site", "site's depth under the top": 0.1}, {"part": "Ni on Al's site", "site's depth under the top": 0.0}], "the parts' distances from each other, from an antisite's lattice site": [4.17, 2.46, 2.48]}}, {"form": 5, "energy, eV": {"r²SCAN": 1.07, "PBEsol": 1.01, "RPBE": 0.9}, "in r²SCAN": {"parts": [{"part": "Ni vacancy", "site's depth under the top": 0.1}, {"part": "Al on Ni's site", "site's depth under the top": 0.1}, {"part": "Ni on Al's site", "site's depth under the top": 0.0}], "the parts' distances from each other, from an antisite's lattice site": [4.17, 2.48, 2.46]}}], "hops, with energies likewise": [{"hop": 1, "from form": 2, "to form": 1, "moves": ["Al goes 2.46 Å, from Ni's site to Al's site"], "saddle, eV": {"r²SCAN": 1.05, "PBEsol": 1.01, "RPBE": 0.87}}, {"hop": 2, "from form": 1, "to form": 3, "moves": ["Al goes 2.6 Å, from Al's site to Ni's site"], "saddle, eV": {"r²SCAN": 1.59, "PBEsol": 1.47, "RPBE": 1.3}}, {"hop": 3, "from form": 1, "to form": 1, "moves": ["Ni goes 2.79 Å, from Ni's site to Ni's site"], "saddle, eV": {"r²SCAN": 1.61, "PBEsol": 1.57, "RPBE": 1.42}}, {"hop": 4, "from form": 5, "to form": 4, "moves": ["Al goes 2.47 Å, from Al's site to Ni's site", "Al goes 2.28 Å, from Ni's site to Al's site"], "saddle, eV": {"r²SCAN": 1.9, "PBEsol": 1.72, "RPBE": 1.57}}, {"hop": 5, "from form": 3, "to form": 5, "moves": ["Ni goes 2.61 Å, from Ni's site to Al's site"], "saddle, eV": {"r²SCAN": 2.04, "PBEsol": 1.99, "RPBE": 1.75}, "r²SCAN Vineyard prefactor from form 1, THz": 62.0}, {"hop": 6, "from form": 4, "to form": 2, "moves": ["Ni goes 2.71 Å, from Al's site to Ni's site"], "saddle, eV": {"r²SCAN": 2.04, "PBEsol": 1.99, "RPBE": 1.72}, "r²SCAN Vineyard prefactor from form 1, THz": 130.0}], "directions": {"along [001]": {"the hops in one period of r²SCAN's route, each in some orientation and sense": [6, 1, 3, 2, 5, 4], "limiting hop": {"r²SCAN": 6, "PBEsol": 5, "RPBE": 5}, "migration barrier, eV": {"r²SCAN": 2.04, "PBEsol": 1.99, "RPBE": 1.75, "spread": "0.29 eV, or 15% of their mean size"}, "activation energy, with its formation, eV": {"r²SCAN": 2.29, "PBEsol": 2.16, "RPBE": 2.03, "spread": "0.26 eV, or 12% of their mean size"}, "rates": {"r²SCAN unstable mode, i THz": 3.2, "r²SCAN Vineyard prefactor from form 1, in the fixed cell, THz": 130.0, "prefactor in a method with another limiting hop or lowest form, from r²SCAN's vibrations of those, as used, THz": {"PBEsol": 62.0, "RPBE": 62.0}, "log10 of the passages over one such saddle each way, per second, over the number of defects in the lowest form": {"100 °C": {"r²SCAN": -13.5, "PBEsol": -13.1, "RPBE": -9.9, "spread": 3.6}, "300 °C": {"r²SCAN": -3.9, "PBEsol": -3.7, "RPBE": -1.6, "spread": 2.3}, "400 °C": {"r²SCAN": -1.2, "PBEsol": -1.1, "RPBE": 0.7, "spread": 1.9}}}, "log10 of the defect's own diffusion coefficient at 300 °C, in cm²/s": {"r²SCAN": -19.0, "PBEsol": -18.5, "RPBE": -16.3}, "log10 of δD, in cm³/s": {"100 °C": {"r²SCAN": -39.9, "PBEsol": -38.1, "RPBE": -36.2, "spread": 3.7}, "300 °C": {"r²SCAN": -29.1, "PBEsol": -27.9, "RPBE": -26.7, "spread": 2.4}, "400 °C": {"r²SCAN": -26.1, "PBEsol": -25.1, "RPBE": -24.0, "spread": 2.1}}, "limiting saddle, in r²SCAN": {"moving atoms": [{"element": "Ni", "off the straight line": 0.19, "neighbours": {"Al": "1 at 2.35, 1 at 2.40, 1 at 2.48, 1 at 2.83"}}], "structure": {"elements, in order": "Al24Ni16Al36Ni23", "positions": [[12.8878, -4.6257, 6.5], [11.4443, -2.3129, 6.5], [0.0, 0.0, 6.5], [12.8878, -1.1564, 8.503], [1.7115, 1.1564, 8.503], [9.7328, -3.4693, 8.503], [8.0214, 2.3129, 6.5], [6.5779, 4.6257, 6.5], [4.8664, 0.0, 6.5], [17.7542, -1.1564, 8.503], [6.5779, 1.1564, 8.503], [4.8664, 3.4693, 8.503], [12.8878, 2.3129, 6.5], [11.4443, 4.6257, 6.5], [9.7328, 0.0, 6.5], [3.155, -1.1564, 8.503], [11.4443, 1.1564, 8.503], [9.7328, 3.4693, 8.503], [8.0214, -4.6257, 6.5], [6.5779, -2.3129, 6.5], [14.5993, 0.0, 6.5], [8.0214, -1.1564, 8.503], [16.3107, 1.1564, 8.503], [4.8664, -3.4693, 8.503], [10.4439, -4.6257, 6.5], [13.8881, -2.3129, 6.5], [10.4439, -1.1564, 8.503], [4.1553, 1.1564, 8.503], [5.5775, 2.3129, 6.5], [9.0217, 4.6257, 6.5], [15.3104, -1.1564, 8.503], [9.0217, 1.1564, 8.503], [10.4439, 2.3129, 6.5], [4.1553, -2.3129, 6.5], [10.4439, 5.7822, 8.503], [13.8881, 1.1564, 8.503], [15.3104, 2.3129, 6.5], [9.0217, -2.3129, 6.5], [5.5775, -1.1564, 8.503], [9.0217, -5.7822, 8.503], [12.8883, -4.6318, 10.4832], [11.4426, -2.3262, 10.4786], [-0.0061, -0.0048, 10.4914], [12.858, -1.0891, 12.4011], [1.7106, 1.1256, 12.4641], [9.7017, -3.4632, 12.4528], [12.9855, -4.9204, 14.5313], [10.5741, -4.1778, 14.8916], [-0.0755, 0.0028, 14.5457], [8.0132, 2.305, 10.4993], [6.5664, 4.6091, 10.5294], [4.8757, -0.0048, 10.4905], [17.7505, -1.1454, 12.5304], [6.5704, 1.1844, 12.5233], [4.6942, 3.4912, 12.5745], [8.0161, 2.365, 14.5132], [6.5433, 4.5648, 14.404], [4.944, -0.0633, 14.5544], [12.8837, 2.3111, 10.5049], [11.4444, 4.6352, 10.5178], [9.7645, -0.0034, 10.5212], [3.1679, -1.1731, 12.5571], [11.4359, 1.1893, 12.5411], [9.7214, 3.4838, 12.4915], [12.8822, 2.3443, 14.5128], [11.4506, 4.5993, 14.5078], [9.7651, 0.0066, 14.5231], [8.0231, -4.6199, 10.4819], [6.5878, -2.3101, 10.5064], [14.6052, 0.005, 10.4877], [8.0428, -1.1361, 12.5198], [16.3188, 1.1918, 12.5012], [4.8608, -3.4705, 12.4773], [7.9938, -4.6149, 14.5029], [6.6024, -2.3559, 14.4741], [14.7577, 0.0611, 14.5181], [10.4528, -4.6305, 10.4927], [13.8881, -2.3109, 10.4985], [10.4827, -1.1723, 12.5269], [4.1446, 1.1091, 12.4727], [12.8364, -2.5875, 14.2712], [5.5636, 2.3219, 10.5241], [9.0024, 4.6327, 10.5026], [15.2799, -1.1464, 12.524], [9.006, 1.1614, 12.4876], [5.58, 2.3142, 14.4332], [9.0327, 4.6112, 14.4413], [10.4424, 2.3184, 10.5019], [4.1553, -2.3128, 10.4992], [10.4445, 5.811, 12.4987], [13.8848, 1.1411, 12.4873], [10.4216, 2.34, 14.4448], [4.1815, -2.3528, 14.4374], [15.3245, 2.3123, 10.4906], [9.0254, -2.302, 10.4894], [5.6083, -1.1456, 12.485], [9.031, -5.7796, 12.4925], [15.2985, 2.3579, 14.4369], [9.0665, -2.3521, 14.4173]]}}}, "across [001]": "The search found no route that advances without end."}, "for reference, copper's vacancy on (111), calculated alike": {"migration barrier, eV": {"r²SCAN": 0.74, "PBEsol": 0.75, "RPBE": 0.63}, "activation energy, with its formation, eV": {"r²SCAN": 1.61, "PBEsol": 1.68, "RPBE": 1.35}}, "doubts": ["Some of these results are doubtful; see the notes after them."], "notes_on_the_results": {"doubts": ["In r²SCAN the Al adatom on (11-20) forms for under 0.15 eV, so in equilibrium this face wouldn't stay as it was cut."]}, "run_times": ["r²SCAN relaxation of the crystal, and its stresses in each functional, in the DFT code (5 atoms): 54 s on 16 vCPUs (AMD EPYC).", "r²SCAN relaxation of the clean face in the DFT code (25 atoms): 19 s on 16 vCPUs (AMD EPYC).", "r²SCAN relaxation (100 atoms): 105 s on 16 vCPUs (Intel Xeon).", "r²SCAN single point, with a search for lower electronic states, in the DFT code (100 atoms): 579 s on 16 vCPUs (AMD EPYC).", "PBEsol single point, with a search for lower electronic states, in the DFT code (100 atoms): 171 s on 16 vCPUs (Intel Xeon).", "RPBE single point, with a search for lower electronic states, in the DFT code (100 atoms): 351 s on 16 vCPUs (Intel Xeon).", "r²SCAN vibrations in the DFT code (100 atoms): 1,931 s on 16 vCPUs (AMD EPYC).", "search for forms and paths on a learned potential, 2 runs (99 atoms): 729 to 1,013 s each on 16 vCPUs (AMD EPYC, Intel Xeon).", "r²SCAN single points on proposed structures in the DFT code, 4 runs (99 atoms): 15 to 26 s each on one H100.", "r²SCAN relaxation, 5 runs (99 atoms): 9 to 14 s each on one H100.", "r²SCAN climbing-image elastic band in the DFT code, 6 runs (99 atoms): 27 to 43 s each on one H100.", "r²SCAN single point, with a search for lower electronic states, in the DFT code, 11 runs (99 atoms): 24 to 40 s each on one H100.", "PBEsol single point, with a search for lower electronic states, in the DFT code, 11 runs (99 atoms): 14 to 28 s each on one H100.", "RPBE single point, with a search for lower electronic states, in the DFT code, 11 runs (99 atoms): 14 to 20 s each on one H100.", "r²SCAN vibrations, for some of the atoms, in the DFT code, 12 runs (99 atoms): 130 to 153 s each on one H100."]}